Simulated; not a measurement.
{"formula": "EuAl3AmO7", "space_group": "Cmm2", "property": "Mössbauer parameters", "of": {"nucleus": "151Eu"}, "method": {"name": "r²SCAN", "program": "dft", "known_error": "In our tests its isomer shifts missed 26 measured ones by 1.3 mm/s on average, of a range of 14."}, "notes": ["The parameters are for atoms at rest. Velocities are for the γ ray of 21.54 keV. The coupling is eQVzz, for the ground level's tabulated quadrupole moment Q of +903 mb (Stone, IAEA, INDC(NDS)-0833, 2021).", "The isomer shift is against EuF₃, from the density at the nucleus by a straight line that is fitted to the measured shifts of 26 sites. It spreads the shifts of Eu(II) about half as widely again as they are measured. For Eu(III) it has held only in oxides and a fluoride. Beside Cl and Br, r²SCAN left that ion partly divalent, and its shift 4 mm/s too low. We haven't compared this nucleus's calculated couplings with measured ones.", "Spin–orbit coupling is left out, which can move the gradients at and beside Eu and Am. In our tests it moved some heavy elements' by next to nothing, and Bi's in Bi₂Se₃ by over half.", "The gradients are those of the magnetic state, whose order, uneven filling of the orbitals or slight distortion can give a site a gradient or an asymmetry that the structure's symmetry forbids.", "In a metal, Eu that is really trivalent or of intermediate valence can come out too nearly divalent, with a shift that is several mm/s too low.", "The remaining notes are on the crystal's structure and ground state.", "Nearly all the compounds of Am from which the hull is built are copies of like elements' compounds, so a missing competing phase is likelier than usual.", "r²SCAN can make the volume of a compound of divalent Eu 5% too small.", "A partly filled 5f shell has several states in r²SCAN, and a calculation can end in one that is up to 0.1 eV per atom above the lowest, with another gap and another ranking of the magnetic orders. In our tests against measurement, r²SCAN bound trivalent americium too weakly, by about 0.8 eV for each Am atom, and tetravalent by 0.4. So it can make americium divalent where it really isn't.", "The ground state's moments on americium are the spins alone, without the orbital moments that spin–orbit coupling brings. In trivalent americium, the usual kind, the orbital moment cancels the spin, so americium may really have no moment.", "r²SCAN can give a metal moments that are too large, or that the real one lacks, and can choose the wrong order."], "caution": "The crystal's structure or ground state is in some doubt; see the notes after the results.", "structure": {"cell": {"a": 11.071, "b": 11.075, "c": 5.185}, "sites": [["Eu", "4e", 0, 0.1613, 0], ["Al", "4c", 0.25, 0.25, 0.4881], ["Al", "4d", 0.1436, 0, 0.5271], ["Al", "4e", 0, 0.3564, 0.4507], ["Am", "4d", 0.3381, 0, 0.9774], ["O", "2a", 0, 0, 0.6634], ["O", "2b", 0, 0.5, 0.3127], ["O", "4d", 0.1428, 0, 0.1926], ["O", "4e", 0, 0.3611, 0.7856], ["O", "8f", 0.1245, 0.2877, 0.2976], ["O", "8f", 0.2136, 0.1243, 0.6804]], "relaxed_in": "r²SCAN", "starting_structure": "a guess, made by putting other elements into another crystal's structure, with its cell estimated from like compounds, by learned potentials and a fit to DFT's volumes"}, "values": {"sites": {"Eu": {"isomer_shift_mm_per_s": -8.8, "quadrupole_coupling_mm_per_s": null}}}, "ground_state": {"method": "r²SCAN", "program": "dft", "energy_above_hull_meV_per_atom": 0, "magnetic_order": "ferromagnetic", "kind_of_order_is_decided_in_this_method": false}, "notes_on_the_results": {"notes": ["At Eu the calculation gives a quadrupole coupling eQVzz of −23.69 mm/s, from Vzz = −18.8 at 43° to its shortest bond (to O) and η = 0.08, with Vzz in 10²¹ V/m².", "No quadrupole coupling is given as a value, since the f shell isn't half full, and this calculation can't be relied on for which of its orbitals are filled.", "No hyperfine field is given, since in our tests at Eu and Gd its contact part was 3 to 8 times the whole measured field.", "The remaining notes are on the crystal's structure and ground state.", "The magnetic order is undecided, since the lowest states are too close to rank with confidence.", "The ground state's Fermi level lies less than 0.1 eV below a gap of about 1.2 eV, with 2 holes between them for every 24 atoms. r²SCAN puts europium's filled 4f states too high, which often closes a gap, and then makes its magnetic order unreliable. In that functional the crystal's electrons nearly fill whole bands, so the real one may well be a semiconductor. r²SCAN puts the filled 5f levels of americium too high and the empty ones too low, which can close a gap, and then makes its magnetic order unreliable. Such salts are usually insulators, so the real crystal may well have a gap."]}, "run_times": {"this_property": ["r²SCAN single point with electric field gradients, 2 runs (24 atoms, spin-polarised): 4.5 min (300 k-points) and 4.8 min (576 k-points) on 16 vCPUs (Intel Xeon)."]}}